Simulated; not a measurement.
{"formula": "Cs2Sb2O5", "space_group": "P1", "property": "refractive index and optical absorption", "method": {"name": "r²SCAN by independent particles, moved to HSE06's gap, without excitons, local fields, phonons or spin–orbit coupling", "program": "dft", "known_error": "In our tests on 54 crystals with direct gaps over 1.2 eV, it missed the refractive index measured below the gap by 3% on average, while Abbe numbers were about a quarter too high, and absorption near the edge was often only half the measured."}, "notes": ["If p, d or f levels of Sb form a band edge, spin–orbit coupling mixes them, which can brighten a weak or forbidden transition, though not one that parity forbids.", "Coordinates of k are in the reciprocal axes of the conventional cell.", "The remaining notes are on the crystal's structure and ground state.", "The gap in r²SCAN is typically 20 to 30% too narrow, by our tests."], "caution": "The crystal's structure or ground state is in some doubt; see the notes after the results.", "structure": {"cell": {"a": 5.51, "b": 7.024, "c": 6.793, "alpha": 61.77, "beta": 70.68, "gamma": 63.67}, "sites": [["Cs", "1a", 0, 0, 0], ["Cs", "1a", 0.2176, 0.2833, 0.3035], ["Sb", "1a", 0.4138, 0.5639, 0.6015], ["Sb", "1a", 0.7716, 0.7373, 0.7112], ["O", "1a", 0.0751, 0.4621, 0.8344], ["O", "1a", 0.0899, 0.8516, 0.5184], ["O", "1a", 0.5117, 0.5534, 0.8645], ["O", "1a", 0.5838, -0.0389, 0.8322], ["O", "1a", 0.6647, 0.7788, 0.4447]], "relaxed_in": "r²SCAN", "starting_structure": "a guess, made by putting other elements into a known structure and scaling its cell"}, "values": {"refractive_index_at_long_wavelengths": 1.77, "electronic_permittivity": 3.14, "refractive_index_at_589_nm": 1.81, "refractive_index_at_589_nm_by_polarisation": {"nearly perpendicular to the ab plane": 1.78, "at 28° from b": 1.8, "at 5° from a": 1.86}, "birefringence_at_long_wavelengths": 0.073, "birefringence_at_589_nm": 0.082, "abbe_number": 28, "onset_of_direct_absorption_at_1_per_μm_eV": 4.84, "onset_above_band_gap_eV": 0.16, "onset_of_direct_absorption_at_10_per_μm_eV": 4.91, "direct_absorption_at_589_nm_per_μm": 0, "efficiency_of_an_ideal_solar_cell_0.5_μm_thick_by_direct_absorption_percent": 0.0}, "ground_state": {"method": "r²SCAN", "program": "dft", "energy_above_hull_meV_per_atom": 31, "magnetic_order": "none"}, "notes_on_the_results": {"notes": ["Every transition is moved up by 0.83 eV, which makes the least direct gap 4.83 eV, as in HSE06. The band gap in HSE06 is 4.68 eV, and without phonons nothing is absorbed between the two.", "The transition across r²SCAN's least direct gap, at the zone-boundary point k = (0, 0, 0.5), is weak: its Kane energy 2|p|²/m is 0.75 eV, as a mean over polarisations. The first transition at that point whose mean Kane energy is 1 eV or more lies 1.92 eV higher. But absorption is strong just above that gap, so the transition across the least direct gap doesn't describe the edge.", "The polarisations' onsets lie close together: their spread, from where one reaches 1 per μm to where all do, is 0.06 eV.", "Up to 12 eV, the mean ε₂, smoothed by 0.1 eV, has peaks of 3.4 at 5.1 eV, 3.4 at 6.7 eV, 2.7 at 9.9 eV and 2.5 at 11.6 eV.", "The onsets share the error of HSE06's gap. In our tests on crystals other than halides to which it gave 4 to 6 eV, HSE06 missed 14 measured band gaps by 0.4 eV on average, nearly always too narrow, and 28 edges of absorption by as much, either way.", "The remaining notes are on the crystal's structure and ground state.", "The crystal's relaxation moved far from the starting structure."]}, "run_times": {"this_property": ["HSE06 single point with band energies (9 atoms, 36 k-points, bands at 9 k-points): 28 s on 16 vCPUs (Intel Xeon).", "r²SCAN single point with independent-particle optics (9 atoms, 80 k-points, 78 bands, k·p interpolation between the k-points): 80 s on 4 vCPUs (Intel Xeon).", "r²SCAN single point with independent-particle optics (9 atoms, 80 k-points, 1 k-point for the optics, 21 empty bands): 38 s on 4 vCPUs (Intel Xeon).", "Together these used 15 vCPU-minutes."]}}